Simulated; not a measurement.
{"formula": "Li4BeCl6", "space_group": "Cc", "property": "relaxed structure and formation energy", "method": {"name": "r²SCAN", "program": "dft", "known_error": "On oxides and halides in our tests, it missed measured formation enthalpies by 0.07 eV per atom and volumes by 1% on average. Its competing phases and elements may have used any of our builds. Put on one zero, their energies agreed within 0.13 meV per atom in nine of ten, but about one magnetic run in fifty ended in another state."}, "notes": ["A learned potential took the relaxation's first steps, and DFT finished it. No distortion of lower symmetry was looked for, except any that an order of spins or orbitals brings, so the crystal may be unstable against one.", "The hull is built from a list of measured and predicted phases of these elements, in the same method. Most of those were relaxed by a learned potential and then loosely by DFT, which in a few left the potential's cell as it was.", "A label such as Li1 counts that element's sites, in the structure's order.", "The formation energy is relative to bcc Li, hcp Be and Cl₂ molecules.", "Our list of phases has no other structure of this formula, so none was compared.", "The gap of a halide in r²SCAN is typically 25 to 35% too narrow, by our tests."], "values": {"formation_energy_eV_per_atom": -1.951, "energy_above_hull_meV_per_atom": 12, "cohesive_energy_eV_per_atom": 3.58, "band_gap_eV": 6.65, "gap_is_direct": true, "least_direct_gap_eV": 6.65, "density_g_per_cm3": 1.86, "volume_Å3_per_atom": 20.29, "magnetic_order": "none", "dimensions_of_bonding": 3, "is_polar": true, "nearest_neighbours_Å": {"Be–Cl": 2.01, "Li–Cl": 2.38}, "neighbours": {"Li1 and Li3": "4 Cl at 2.38 to 2.43 Å [LiCl₄, with angles of 94 to 122°]", "Li2 and Li4": "4 Cl at 2.40 to 2.48 Å [LiCl₄, with angles of 89 to 124°]", "Be": "4 Cl (3 at 2.01 and 1 at 2.02 Å) [BeCl₄ tetrahedron]", "Cl1, Cl2, Cl3 and Cl5": "1 Be at 2.01 to 2.02 Å and 2 Li at 2.38 to 2.48 Å", "Cl4 and Cl6": "4 Li at 2.40 to 2.44 Å"}, "shortest_distances_of_other_pairs_Å": {"Li–Be": 3.45, "Li–Li": 3.55}, "lowest_mixture_of_other_formulas": [{"formula": "Li2BeCl4", "space_group": "Pnma", "share_of_atoms": 0.636, "formation_energy_eV_per_atom": -1.901, "structure_is_from": "the Materials Project"}, {"formula": "LiCl", "space_group": "Fm-3m", "share_of_atoms": 0.364, "formation_energy_eV_per_atom": -2.071, "structure_is_from": "the Materials Project"}], "energy_above_that_mixture_meV_per_atom": 12}, "structure": {"cell": {"a": 11.835, "b": 6.79, "c": 11.845, "beta": 110.3}, "sites": [["Li", "4a", 0, 0.075, 0], ["Li", "4a", 0.1399, 0.2842, 0.3445], ["Li", "4a", 0.3275, 0.3906, 0.6922], ["Li", "4a", 0.3494, 0.1067, 0.0019], ["Be", "4a", 0.0769, 0.2306, 0.7564], ["Cl", "4a", 0.1312, 0.4735, 0.6907], ["Cl", "4a", 0.1388, 0.015, 0.2026], ["Cl", "4a", 0.1438, 0.2463, 0.9374], ["Cl", "4a", 0.3284, 0.245, 0.5082], ["Cl", "4a", 0.3957, 0.2717, 0.1945], ["Cl", "4a", 0.4546, 0.2743, 0.8858]], "relaxed_in": "r²SCAN", "before_relaxation": {"source": "a calculated one from the Alexandria database", "space_group": "Cc", "cell": {"a": 11.932, "b": 6.881, "c": 12.04, "beta": 110.25}, "sites": [["Li", "4a", 0, 0.0705, 0], ["Li", "4a", 0.1414, 0.2854, 0.3464], ["Li", "4a", 0.3311, 0.3896, 0.6939], ["Li", "4a", 0.3505, 0.1051, 0.0016], ["Be", "4a", 0.0798, 0.2295, 0.7589], ["Cl", "4a", 0.1361, 0.4695, 0.6966], ["Cl", "4a", 0.1373, 0.0172, 0.2035], ["Cl", "4a", 0.1436, 0.2387, 0.9372], ["Cl", "4a", 0.3301, 0.2457, 0.5093], ["Cl", "4a", 0.3988, 0.2729, 0.1929], ["Cl", "4a", 0.4558, 0.2724, 0.8864]]}}, "notes_on_the_results": {"notes": ["Through its 4 Cl, each Li shares corners with 8 Li (Li–Cl–Li 96 to 135°) and 2 Be. Through its 4 Cl, Be shares corners with 8 Li.", "The relaxed crystal is itself among the listed phases, one from Alexandria.", "No moments survive from a start with parallel spins.", "The band gap is direct, at Γ."]}, "run_times": {"relaxation_and_ground_state": ["The learned potential PET-MAD, first guess at the structure, which DFT may not use (22 atoms): 18 s on 4 vCPUs (AMD EPYC).", "r²SCAN single point (22 atoms, 24 k-points, spin-polarised): 22 s on 4 vCPUs (AMD EPYC).", "r²SCAN single point (22 atoms, 98 k-points): 24 s on 16 vCPUs (Intel Xeon).", "r²SCAN relaxation (22 atoms, 24 k-points, 4 steps): 6 s on 16 vCPUs (AMD EPYC).", "r²SCAN single point with band energies (22 atoms, 24 k-points, bands at 54 k-points): 13 s on 16 vCPUs (AMD EPYC).", "r²SCAN single point with band energies (22 atoms, 24 k-points, bands at 5 k-points): 12 s on 4 vCPUs (AMD EPYC).", "Together these used 15 vCPU-minutes."]}}